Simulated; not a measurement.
{"material": "amorphous Si₇₁Li₂₉ oxide", "nominal_atomic_percent": {"Li": 11.31, "O": 61.01, "Si": 27.68}, "how_its_cells_were_made": "The learned potential PET-MAD-S 1.6 cooled 6 melts of about 100 atoms (starting temperature 4100 to 4400 K) at 110 to 120 K/ps, with its pressure corrected to DFT's, to 45% of their starting temperature, and then to 300 K in a few ps. VASP, in r²SCAN+rVV10 without spin, then relaxed each glass's atoms and volume at 0 K. Springs kept the hot anions from pairing. So fast a quench leaves more disorder than a real glass has, and the composition may really crystallise or unmix.", "cell": "Number 3 of 6. One cell's values scatter about the glass's.", "atoms_in_the_cell": {"Li": 12, "O": 62, "Si": 28}, "structure": {"method": "A learned potential's quench, last relaxed in r²SCAN+rVV10 by our DFT code.", "cubic_cell_side_angstrom": 10.936, "positions_angstrom": {"Li": [[6.28, 7.68, 1.0], [5.0, 4.14, 6.88], [8.53, 8.07, 7.55], [7.46, 2.27, 7.51], [10.48, 10.04, 0.17], [7.62, 8.89, 10.48], [8.6, 0.54, 3.42], [4.19, 4.15, 3.68], [9.48, 3.18, 5.72], [6.42, 9.7, 8.11], [8.17, 7.95, 4.35], [8.68, 9.96, 5.77]], "O": [[2.69, 0.17, 3.42], [6.37, 5.44, 8.03], [3.06, 7.73, 10.78], [0.95, 6.9, 5.09], [1.86, 7.33, 2.11], [10.08, 6.06, 2.0], [1.88, 8.44, 8.49], [7.4, 4.42, 3.75], [5.72, 1.16, 0.35], [3.59, 7.2, 4.63], [2.69, 3.55, 7.85], [3.72, 10.64, 0.99], [7.53, 6.08, 5.8], [6.89, 7.95, 8.74], [9.66, 3.91, 9.52], [2.39, 4.88, 4.29], [8.27, 3.79, 6.94], [10.77, 10.2, 8.35], [0.72, 3.98, 6.17], [2.6, 5.81, 6.71], [9.15, 1.44, 8.67], [1.57, 2.32, 4.3], [9.55, 8.23, 5.66], [2.25, 10.93, 7.73], [7.18, 2.11, 2.3], [5.71, 2.44, 6.99], [10.49, 8.33, 1.07], [5.67, 6.14, 10.47], [10.4, 1.87, 0.05], [4.93, 10.93, 7.34], [7.78, 2.53, 10.64], [9.01, 6.05, 8.02], [10.18, 6.38, 10.33], [0.66, 3.92, 1.32], [5.17, 4.82, 5.16], [3.75, 1.51, 9.2], [6.14, 0.58, 5.1], [1.31, 9.92, 1.5], [0.19, 8.83, 3.61], [6.19, 6.78, 3.74], [1.71, 1.47, 1.33], [3.77, 5.55, 1.2], [4.08, 4.06, 9.93], [4.42, 7.85, 2.21], [9.11, 3.64, 2.0], [5.78, 10.74, 2.58], [8.93, 10.18, 10.16], [6.01, 9.39, 0.31], [7.82, 9.86, 4.07], [5.3, 9.09, 4.5], [0.98, 9.3, 6.12], [8.23, 10.16, 7.54], [0.64, 5.3, 8.43], [5.83, 3.84, 0.89], [1.7, 2.93, 10.11], [10.8, 4.34, 3.82], [3.66, 1.41, 5.56], [4.34, 7.23, 8.54], [8.05, 7.38, 0.74], [8.86, 2.18, 4.27], [3.97, 2.5, 3.11], [3.95, 9.74, 9.33]], "Si": [[9.56, 7.01, 0.77], [3.31, 8.26, 9.27], [0.12, 8.3, 5.16], [10.09, 5.4, 9.08], [0.75, 8.53, 2.14], [3.08, 2.97, 9.31], [8.13, 3.09, 3.2], [9.22, 10.68, 8.69], [5.87, 6.75, 8.93], [7.8, 5.26, 7.2], [4.85, 4.87, 0.16], [5.35, 10.64, 1.02], [1.2, 9.69, 7.66], [3.08, 1.64, 4.06], [6.52, 5.43, 4.66], [10.41, 4.52, 2.25], [0.88, 2.55, 0.5], [9.24, 2.43, 9.98], [1.63, 4.67, 7.34], [3.7, 0.11, 8.41], [3.26, 7.11, 1.31], [6.6, 2.4, 0.81], [2.43, 0.12, 1.83], [5.14, 1.21, 6.21], [2.42, 6.27, 5.17], [1.17, 3.82, 4.6], [4.86, 7.73, 3.79], [6.28, 10.31, 4.03]]}}, "density": {"method": "The volume that VASP's r²SCAN+rVV10 gave after the learned potential's quench.", "known_error": "It was 4% from the measured density (root mean square) in 45 oxide glasses and dense films.", "g_per_cm3": 2.36}, "thermal_conductivity": {"method": "Calculated by the harmonic theory of Allen and Feldman, in r²SCAN+rVV10 without spin, by our plane-wave PAW DFT code. That relaxed the cell's atoms again at its volume, to 0.003 eV/Å, and found its force constants by perturbation theory, at 500 eV and Γ. They were interpolated to 4×4×4 wavevectors, with the long-ranged forces of the Born charges. A mode's diffusivity sums its couplings to the others by the heat flux, and we gave that sum's delta function a Gaussian's standard deviation of 1.4 meV, which is four spacings of the lower half of the modes. The modes have Bose–Einstein statistics, and the structure is frozen at every temperature. Anharmonicity, the long free paths of sound waves, any electrons' heat and a film's interfaces are left out.", "known_error": "It usually reads low, and it failed its check on films. For about 55 bulk oxide glasses at room temperature, it gave a median 0.8 of the measured value, and 0.65 to 1.1 for eight in ten. About a quarter of those were measured as diffusivities, which we multiplied by our own heat capacities. For 19 oxide and nitride films the median was 0.8 too, but that range was 0.5 to 1.6, and it predicted the changes between one laboratory's films no better than assuming none. In–Zn and In–Ga–Zn oxides read 0.45 to 0.75, and no oxide of Hf or Zr could be checked. Other temperatures are nearly unchecked, and the cold values can be much lower still, as Si₃N₄'s was at 100 K.", "at_300_k_w_per_m_k": 1.09, "along_x_y_and_z_at_300_k_w_per_m_k": [1.05, 1.1, 1.12], "by_temperature_w_per_m_k": {"100 K": 0.537, "150 K": 0.752, "200 K": 0.903, "250 K": 1.01, "300 K": 1.09, "400 K": 1.2, "500 K": 1.27, "600 K": 1.31}}, "dielectric_response": {"method": "Perturbation theory in r²SCAN+rVV10 by our DFT code, on a shifted 2×2×2 mesh, with the ions' part from the harmonic modes at Γ. One soft mode can dominate that part in a cell.", "known_error": "These weren't themselves checked against measurements. In 356 oxide cells both constants were a median 2% above those of a method in VASP, whose static constant erred by about 25% against measured oxides. That one was 1.6 to 1.8 times too high for five of nine films with much La or Zr, and only 0.4 to 0.6 of the four highest measured constants, those of Nb₂O₅, SrTa₂O₆, LaLuO₃ and a bismuth borate.", "electronic_dielectric_constant": 2.32, "static_dielectric_constant": 5.6, "mean_born_charges_e": {"Li": 1.05, "O": -1.64, "Si": 3.19}}, "run_times": ["r²SCAN+rVV10 relaxation, perturbation theory with a field and Allen–Feldman sums in our DFT code (102 atoms): 358 s on 16 vCPUs (AMD EPYC)."]}